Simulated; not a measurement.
{"formula": "NaCrSi2O6", "space_group": "C2/c", "property": "the elastic constants, and the bulk, shear and Young's moduli", "method": {"name": "small strains, starting from the crystal as relaxed in r²SCAN+rVV10", "program": "our DFT code", "run_in": "r²SCAN+rVV10", "as_run": ["Our DFT code strained the relaxed crystal, in r²SCAN+rVV10."], "in_general": "The cell is strained slightly along each independent direction, its atoms are relaxed, and the elastic constants are read from the stresses, in the ground state's own method and magnetic order. The moduli are Hill's means for a dense polycrystal at 0 K. They say how a perfect crystal gives at first, and nothing of when it yields or breaks. Our DFT code, VASP or ABINIT gives the forces and stresses, and our own scripts fit the constants to them. Outside our DFT code they also relax the atoms, and they correct VASP's stress for its cutoff."}, "notes": ["Our DFT code strained the relaxed crystal, in r²SCAN+rVV10."], "structure": {"cell": {"a": 9.554, "b": 8.676, "c": 5.259, "beta": 107.52}, "sites": [["Na", "4e", 0, 0.1997, 0.25], ["Cr", "4e", 0, 0.5918, 0.25], ["Si", "8f", 0.207, 0.092, 0.7651], ["O", "8f", 0.1138, 0.4196, 0.1375], ["O", "8f", 0.1396, 0.2602, 0.6927], ["O", "8f", 0.1457, 0.0113, 0.9915]], "relaxed_in": "r²SCAN+rVV10", "starting_structure": "a measured one from the Crystallography Open Database"}, "values": {"bulk_modulus_in_GPa": 135, "shear_modulus_in_GPa": 81, "Young's_modulus_in_GPa": 202}, "notes_on_the_results": {"notes": ["Elastic constants in GPa (atoms relaxed under strains of about 1%, x along a and y in the plane of a and b): C₁₁ = 240, C₁₂ = 95.6, C₁₃ = 62.4, C₂₂ = 226, C₂₃ = 72.9, C₃₃ = 308, C₄₄ = 75.5, C₅₅ = 57.7, C₆₆ = 105, C₁₅ = 15.8, C₂₅ = 10.1, C₃₅ = 13.9, C₄₆ = −0.3.", "A polycrystal, by Hill's mean: bulk modulus 135 GPa, shear modulus 80.9 GPa, Young's modulus 202 GPa, Poisson's ratio 0.25."]}, "run_times": {"this_calculation": ["Our DFT code, r²SCAN+rVV10 relaxation in a fixed cell for the elastic constants, 9 runs (20 atoms, 90 k-points, spin-polarised): from 8 s (2 steps) to 55 s (5 steps) on 16 vCPUs, summing to 4.2 min."]}}